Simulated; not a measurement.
{"formula": "Ta2NbSe2S4", "space_group": "Cm", "property": "electric field gradients and quadrupole couplings", "method": {"name": "r²SCAN+rVV10", "program": "dft", "known_error": "In our tests on 74 crystals, none a known magnet or with a U, 83 quadrupole couplings lay typically 10% from the measured ones, but small ones can be far off, and in four salts with nearly degenerate d orbitals Fe's Mössbauer splittings were mostly 1.6 to 3 times too large."}, "notes": ["The gradients are for atoms at rest. Vzz is the tensor's principal value of largest size. A coupling is the size of eQVzz/h, for the isotope's tabulated quadrupole moment Q (Stone, IAEA, INDC(NDS)-0833, 2021). A site's number counts its element's sites in the structure's order.", "Spin–orbit coupling is left out, which can move the gradients at and beside Ta. In our tests it moved some heavy elements' by next to nothing, and Bi's in Bi₂Se₃ by over half.", "The gradients are those of the magnetic state, whose order, uneven filling of the orbitals or slight distortion can give a site a gradient or an asymmetry that the structure's symmetry forbids. Where it makes a site's atoms differ, the largest is given. An NQR line leaves out the hyperfine field of that order, which would split it.", "The remaining notes are on the crystal's structure and ground state.", "r²SCAN+rVV10 can give a metal moments that are too large, or that the real one lacks, and can choose the wrong order."], "caution": "Some of these results are doubtful; see the notes after them.", "structure": {"cell": {"a": 5.86, "b": 10.085, "c": 6.59, "beta": 106.95}, "sites": [["Ta", "4b", 0, 0.1649, 0], ["Nb", "2a", 0.4952, 0, 0.0012], ["Se", "4b", 0.2549, 0.3323, 0.2725], ["S", "2a", 0.0797, 0, 0.7527], ["S", "2a", 0.242, 0, 0.2467], ["S", "4b", 0.0871, 0.3323, 0.7606]], "relaxed_in": "r²SCAN+rVV10", "starting_structure": "a calculated one, made by putting other elements into a structure from the Materials Project or the Crystallography Open Database and relaxing it with the learned potential PET-OMat"}, "values": {"sites": {"Ta": {"Vzz_1e21_V_per_m2": -17.5, "asymmetry": 0.1, "isotope": "181Ta", "quadrupole_coupling_size_MHz": 1342, "highest_NQR_line_MHz": 287}, "Nb": {"Vzz_1e21_V_per_m2": -7.34, "asymmetry": 0.09, "Vzz_axis": "at 50° to its shortest bond (to S)", "isotope": "93Nb", "quadrupole_coupling_size_MHz": 56.8, "highest_NQR_line_MHz": 9.46}, "Se": {"Vzz_1e21_V_per_m2": -7.15, "asymmetry": 0.05}, "S1": {"Vzz_1e21_V_per_m2": -3.23, "asymmetry": 0.28, "isotope": "33S", "quadrupole_coupling_size_MHz": 5.42, "highest_NQR_line_MHz": 2.74}, "S2": {"Vzz_1e21_V_per_m2": -4.35, "asymmetry": 0.15, "isotope": "33S", "quadrupole_coupling_size_MHz": 7.3, "highest_NQR_line_MHz": 3.66}, "S3": {"Vzz_1e21_V_per_m2": -2.89, "asymmetry": 0.07, "isotope": "33S", "quadrupole_coupling_size_MHz": 4.85, "highest_NQR_line_MHz": 2.43}}}, "ground_state": {"method": "r²SCAN+rVV10", "program": "dft", "energy_above_hull_meV_per_atom": 12, "magnetic_order": "antiferromagnetic"}, "notes_on_the_results": {"notes": ["By Löwdin's projections, Nb's d orbitals hold 4.05 electrons, and dxy + dx²−y² − (dxz + dyz)/2 − dz² is −0.03, with z along the axis of Vzz. These counts move charge from anions to cations, so they compare only between sites with like neighbours, and to about 0.03 electron. A positive imbalance makes Vzz more positive, but uneven p orbitals, which aren't counted, often outweigh it.", "At Ta, Se, S1, S2 and S3, a coarser mesh of k-points may change the gradient by up to a quarter, or by 0.04 × 10²¹ V/m² where it is small.", "The remaining notes are on the crystal's structure and ground state.", "Spin–orbit coupling takes the ground state's density of states at the Fermi level from 0.22 to 0.28 per eV per atom."]}, "run_times": {"this_property": ["r²SCAN+rVV10 single point with electric field gradients, 2 runs (18 atoms, spin-polarised): 2.3 min (240 k-points) and 3.5 min (520 k-points) on 16 vCPUs (AMD EPYC).", "r²SCAN+rVV10 single point (18 atoms, 252 k-points, spin-polarised): 2.2 min on 16 vCPUs (AMD EPYC).", "Together these used 2.1 vCPU-hours."]}}